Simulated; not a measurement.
{"formula": "SrAlSi2", "space_group": "Pnma", "property": "orbital make-up of the electronic states", "method": {"name": "r²SCAN, with Löwdin's projections of the states", "program": "our DFT code", "known_error": "In our tests on 61 crystals, our DFT code and VASP agreed within 0.05 eV on a centre and 1 point on a share nine times in ten, but another choice of orbitals often changes a share by 10 to 60% of itself, and typically moves a centre by 0.1 eV, or by 0.3 for an early metal's d and 0.7 for a metal's p."}, "notes": ["Our DFT code projects the states on free atoms' orbitals, made orthogonal by Löwdin's method, and our own script averages over energy, so counts and shares are approximate.", "A shell's centre is the mean energy of the middle 80% of its filled states, over all its element's atoms, and its marks are the means around their 10% and 90% points. Its count includes its share of the bonds, so a formally empty shell has one too.", "Energies are from the Fermi level, and states are counted down to −17 eV. A shell may have gaps between its marks, so its centre is a mean and needn't be a level. Weight in a distant band can pull a mark far out, and the centre too.", "Densities of states are of both spins, and are converged to about 5%, except beside narrow peaks and in dips. Those at the Fermi level are averaged over about 0.1 eV, so beside a steep edge they take in its tail.", "The rest of the states lies in shells that aren't named, such as most elements' outer s, or in no orbital, as between the atoms. Most metals' empty p shells aren't projected on, so their neighbours' counts and shares take in part of that weight.", "The empty d shell of Sr is projected on for the shares, and not for the counts.", "The d shell of Sr is wide enough to take in part of the neighbours' states, so its weight at the Fermi level can be too high."], "caution": "The crystal's structure or ground state is in some doubt; see the notes after the results.", "structure": {"cell": {"a": 14.635, "b": 4.111, "c": 11.643}, "sites": [["Sr", "4c", 0.0717, 0.25, 0.2497], ["Sr", "4c", 0.2915, 0.25, 0.4654], ["Al", "4c", 0.0518, 0.25, 0.5652], ["Al", "4c", 0.3296, 0.25, 0.1749], ["Si", "4c", 0.0391, 0.25, 0.9736], ["Si", "4c", 0.0959, 0.25, 0.78], ["Si", "4c", 0.2578, 0.25, 0.74], ["Si", "4c", 0.3815, 0.25, 0.9719]], "relaxed_in": "r²SCAN", "starting_structure": "a calculated one from the Alexandria database"}, "values": {"filled_shells": {"Al 3p": {"electrons_per_atom": 2.1, "centre_eV": -4.93, "lower_mark_eV": -10.0, "upper_mark_eV": -1.5}, "Si 3p": {"electrons_per_atom": 3.2, "centre_eV": -3.39, "lower_mark_eV": -7.3, "upper_mark_eV": -0.8}}, "states_at_the_fermi_level_per_eV_per_atom": 0.21, "mean_states_per_eV_per_atom_in_ranges_from_the_fermi_level": {"−1.5 to 0 eV": 0.32, "−0.3 to 0 eV": 0.27, "0 to 0.3 eV": 0.17, "0 to 1.5 eV": 0.4}, "shares_at_the_fermi_level_percent": {"Si 3p": 53, "Sr 4d": 21, "Al 3p": 7, "the rest": 19}, "states_at_the_fermi_level_per_eV_per_atom_of_its_element": {"Sr 4d": 0.17, "Al 3p": 0.054, "Si 3p": 0.22}}, "ground_state": {"method": "r²SCAN", "program": "our DFT code", "energy_above_hull_meV_per_atom": 89, "magnetic_order": "none"}, "notes_on_the_results": {"notes": ["Within 1.5 eV of the Fermi level the density of states, per eV and atom and averaged over about 0.1 eV, is highest (0.56) at +1.10 eV. Within 1.5 eV of the Fermi level it is lowest (0.16) at +0.10 eV.", "The remaining notes are on the crystal's structure and ground state.", "Another structure of this formula, one from Alexandria in space group P-3m1, lies 76 meV per atom below the crystal."]}, "run_times": {"this_property": ["Our DFT code, r²SCAN single point with density of states, 2 runs (32 atoms, 81 k-points, 480-point k-mesh for the density of states): 2.1 to 2.3 min each on 16 vCPUs (Intel Xeon).", "Of these, the runs added for the analysis of the shells (methods run: r²SCAN) used 37 vCPU-minutes.", "Of these, the runs added for the analysis of the Fermi level (methods run: r²SCAN) used 34 vCPU-minutes.", "A calculation may also rest on runs that weren't added for it."]}}